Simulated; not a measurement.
{"formula": "KZnF3", "space_group": "Pm-3m", "property": "effective masses", "method": {"name": "r²SCAN without spin–orbit coupling or phonons, as the bare bands' conductivity masses, averaged over each edge's carriers at 300 K", "program": "The DFT code and BoltzTraP2 26.3.1", "known_error": "In our tests against HSE06 with spin–orbit coupling, r²SCAN's mean masses were 8% off for the electrons of 12 semiconductors and 13% off for the holes of nine, which were mostly too light."}, "notes": ["The distance to the next band is the least at one k-point, among the states within 0.1 eV of the edge.", "The remaining notes are on the crystal's structure and ground state.", "The gap of a halide in r²SCAN is typically 25 to 35% too narrow, by our tests."], "values": {"electron_mass_mₑ": 0.47, "electron_density_of_states_mass_mₑ": 0.46, "effective_density_of_conduction_states_at_300_K_per_cm3": 7.9e+18, "conduction_bottom_at": "Γ", "distance_to_the_next_conduction_band_eV": 4.64, "hole_mass_mₑ": 1.3, "hole_density_of_states_mass_mₑ": 8.2, "effective_density_of_valence_states_at_300_K_per_cm3": 5.9e+20, "valence_top_at": "R", "distance_to_the_next_valence_band_eV": 0.0}, "structure": {"cell": {"a": 4.046}, "sites": [["K", "1a", 0, 0, 0], ["Zn", "1b", 0.5, 0.5, 0.5], ["F", "3c", 0, 0.5, 0.5]], "relaxed_in": "r²SCAN", "starting_structure": "a measured one from the Crystallography Open Database"}, "ground_state": {"method": "r²SCAN", "program": "dft", "energy_above_hull_meV_per_atom": 0, "magnetic_order": "none"}, "notes_on_the_results": {"notes": ["Two bands meet at the valence top."]}, "run_times": {"this_property": ["r²SCAN single point with band energies, 7 runs (5 atoms, 128 k-points): from 2 s (bands at 41 k-points) to 9 s (bands at 320 k-points) on 4 vCPUs (AMD EPYC), summing to 36 s.", "BoltzTraP2, band interpolation and Boltzmann transport (5 atoms, 3 bands, 385 irreducible k-points): 20 s on 4 vCPUs (Intel Xeon).", "Together these used 3.7 vCPU-minutes."]}}